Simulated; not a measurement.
{"formula": "Nb2RuZn3", "space_group": "P6_3/mmc", "property": "orbital make-up of the electronic states", "method": {"name": "r²SCAN, with Löwdin's projections of the states", "program": "our DFT code", "known_error": "In our tests on 61 crystals, our DFT code and VASP agreed within 0.05 eV on a centre and 1 point on a share nine times in ten, but another choice of orbitals often changes a share by 10 to 60% of itself, and typically moves a centre by 0.1 eV, or by 0.3 for an early metal's d and 0.7 for a metal's p."}, "notes": ["Our DFT code projects the states on free atoms' orbitals, made orthogonal by Löwdin's method, and our own script averages over energy, so counts and shares are approximate.", "A shell's centre is the mean energy of the middle 80% of its filled states, over all its element's atoms, and its marks are the means around their 10% and 90% points. Its count includes its share of the bonds, so a formally empty shell has one too.", "In our tests against measurement (in arXiv:1505.05245 and arXiv:2007.11150), r²SCAN put the d states of Zn and Cd 1.6 to 3.2 eV too high.", "Energies are from the Fermi level, and states are counted down to −12 eV, or −17 for Nb 4d and Zn 3d. A shell may have gaps between its marks, so its centre is a mean and needn't be a level. Weight in a distant band can pull a mark far out, and the centre too.", "Densities of states are of both spins, and are converged to about 5%, except beside narrow peaks and in dips. Those at the Fermi level are averaged over about 0.1 eV, so beside a steep edge they take in its tail.", "The rest of the states lies in shells that aren't named, such as most elements' outer s, or in no orbital, as between the atoms. Most metals' empty p shells aren't projected on, so their neighbours' counts and shares take in part of that weight."], "structure": {"cell": {"a": 4.941, "c": 8.464}, "sites": [["Nb", "4f", "1/3", "2/3", 0.051], ["Ru", "2a", 0, 0, 0], ["Zn", "6h", 0.8305, 0.661, 0.25]], "relaxed_in": "r²SCAN", "starting_structure": "a calculated one from the Alexandria database"}, "values": {"filled_shells": {"Nb 4d": {"electrons_per_atom": 4.5, "centre_eV": -1.87, "lower_mark_eV": -5.0, "upper_mark_eV": -0.3}, "Ru 4d": {"electrons_per_atom": 7.6, "centre_eV": -2.38, "lower_mark_eV": -4.6, "upper_mark_eV": -0.6}, "Zn 3d": {"electrons_per_atom": 9.9, "centre_eV": -7.32, "lower_mark_eV": -8.0, "upper_mark_eV": -6.7}}, "states_at_the_fermi_level_per_eV_per_atom": 0.73, "mean_states_per_eV_per_atom_in_ranges_from_the_fermi_level": {"−1.5 to 0 eV": 0.87, "−0.3 to 0 eV": 0.91, "0 to 0.3 eV": 0.42, "0 to 1.5 eV": 0.56}, "shares_at_the_fermi_level_percent": {"Nb 4d": 49, "Ru 4d": 24, "Zn 3d": 2, "the rest": 25}, "states_at_the_fermi_level_per_eV_per_atom_of_its_element": {"Nb 4d": 1.07, "Ru 4d": 1.06, "Zn 3d": 0.025}}, "ground_state": {"method": "r²SCAN", "program": "our DFT code", "energy_above_hull_meV_per_atom": 104, "magnetic_order": "none"}, "notes_on_the_results": {"notes": ["Within 1.5 eV of the Fermi level the density of states, per eV and atom and averaged over about 0.1 eV, is highest (0.95) at −1.10 eV. Within 1.5 eV of the Fermi level it is lowest (0.35) at +0.20 eV."]}, "run_times": {"this_property": ["Our DFT code, r²SCAN single point with density of states (12 atoms, 320 k-points, 1,800-point k-mesh for the density of states): 17 s on 16 vCPUs (Intel Xeon)."]}}